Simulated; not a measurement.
{"formula": "Ba2VN3", "space_group": "Cmce", "property": "point defect", "of": {"defect": "Si on N's site", "site": ["N", "8f", 0, 0.0961, 0.3658]}, "method": {"name": "HSE06 supercell at one k-point, with the atoms held where r²SCAN left them after a search in PBEsol, and corrected for its size", "program": "VASP 6.6.1, with our DFT code for the band gap and the permittivities, and pydefect 0.10.1 for the correction"}, "notes": ["VASP then ran HSE06 on six of the defect's structures and on the perfect cell, with the atoms held. Those are the states that were stable in r²SCAN or might become so, and the hybrid hasn't tested any other charge. The valence-band top is the perfect cell's highest level, moved by r²SCAN's step from its k-point to the true top, and the gap of 2.4 eV is HSE06's by our DFT code.", "Each charge's spin was chosen at a k-point that splits degenerate levels, and in PBEsol unless another came close there, so a higher one may be the true one. Only the nearest neighbours are listed, so longer bonds may be left out.", "The remaining notes are on the crystal's structure and ground state.", "The gap in r²SCAN is typically 20 to 30% too narrow, by our tests."], "caution": "Some of these results are doubtful; see the notes after them.", "structure": {"cell": {"a": 5.885, "b": 11.576, "c": 12.998}, "sites": [["Ba", "8f", 0, 0.0558, 0.1456], ["Ba", "8f", 0, 0.1411, 0.5775], ["V", "8f", 0, 0.245, 0.3321], ["N", "8e", 0.25, 0.277, 0.25], ["N", "8f", 0, 0.0961, 0.3658], ["N", "8f", 0, 0.1665, 0.9426]], "relaxed_in": "r²SCAN", "starting_structure": "a calculated one from the Materials Project"}, "values": {"host_band_gap_eV": 2.4, "stable_charges": [3, 2, 1, 0, -1], "transition_levels": [{"charges": "+3/+2", "above_valence_band_eV": 0.28, "below_conduction_band_eV": 2.13}, {"charges": "+2/+1", "above_valence_band_eV": 0.72, "below_conduction_band_eV": 1.68}, {"charges": "+1/0", "above_valence_band_eV": 0.94, "below_conduction_band_eV": 1.46}, {"charges": "0/-1", "above_valence_band_eV": 1.53, "below_conduction_band_eV": 0.87}]}, "ground_state": {"method": "r²SCAN", "program": "our DFT code", "energy_above_hull_meV_per_atom": 0, "magnetic_order": "none"}, "notes_on_the_results": {"notes": ["Charges from +3 to −1 were calculated, in a supercell of 72 atoms whose images lie 10.6 Å apart. There, at one mean-value k-point, away from Γ, VASP relaxed 19 defect structures with PBEsol, and then, with r²SCAN, the best at each charge that the defect held. A relaxation stops, often at its first step in the second functional, once it is predicted to gain under 4 meV more in the first or 8 meV in the second, and that gain is counted. One that runs out of steps may have up to 50 meV left. The size correction (after Kumagai and Oba) uses a static permittivity of 18 to 26 by axis. Of three sites it is on the one that is lowest at a charge of −1, by 0.13 and 0.18 eV in PBEsol. Its other charges were started only there, and on another site its levels may differ.", "As the Fermi level rises through the gap, the defect's charge goes from +3 to +2, then +1, then 0, then −1. (+3/+2) lies 0.28 eV above the valence-band top and 2.13 eV below the conduction-band bottom. (+2/+1) lies 0.72 eV above the valence-band top and 1.68 eV below the conduction-band bottom. (+1/0) lies 0.94 eV above the valence-band top and 1.46 eV below the conduction-band bottom. (0/−1) lies 1.53 eV above the valence-band top and 0.87 eV below the conduction-band bottom.", "Counting from the valence-band top, the study from r²SCAN's energies, in the same gap, has (+3/+2) at 0.39 eV; (+2/+1) at 0.61 eV; (+1/0) at 0.91 eV; (0/−1) at 1.53 eV.", "At a charge of −1, it has 1 V at 2.27 Å and 5 Ba at 2.96 to 3.14 Å, where N had 1 V at 1.78 Å and 5 Ba at 2.80 to 2.98 Å. At a charge of 0, with one unpaired electron and 42% of the atoms' spin on one Si, it has 1 V at 2.32 Å and 5 Ba at 2.96 to 3.21 Å, where N had 1 V at 1.78 Å and 5 Ba at 2.80 to 2.98 Å. At a charge of +1, with two unpaired electrons and 39% of the atoms' spin on one Si, it has 1 V at 2.35 Å and 5 Ba at 3.00 to 3.23 Å, where N had 1 V at 1.78 Å and 5 Ba at 2.80 to 2.98 Å. At a charge of +2, with one unpaired electron and 62% of the atoms' spin on one Si, one V and one N, it has 1 N at 1.80 Å, where N had 1 V at 1.78 Å (of which 1 V is now 2.27 Å away), and lies 0.5 Å off the site, and one V atom has moved 0.9 Å away from the defect's site. At a charge of +3, it has 1 N at 1.72 Å, where N had 1 V at 1.78 Å (of which 1 V is now 2.24 Å away), and lies 0.7 Å off the site, and one V atom has moved 0.9 Å away from the defect's site.", "That near the valence-band top, and at so high a charge, (+3/+2) may not lie in the gap at all, given the error of the correction for the cell's size.", "The charge +1 is stable by only 0.11 eV, which is within this method's error, so it may not be stable at all. HSE06 often makes so wide a gap too narrow, by a few tenths of an eV or, in the widest, by over 2 eV, so levels may lie further from one edge or both than is given, and one just inside the true gap may be missed.", "The remaining notes are on the crystal's structure and ground state.", "Learned potentials relaxed some other structures of this formula and put them higher, and DFT didn't calculate them, so one may still be lower."], "on_the_method": {"known_error": "Only two deep acceptors' levels were checked, which were 0.06 and 0.13 eV deeper than measured."}}, "run_times": {"this_property": ["Our DFT code, r²SCAN single point (24 atoms, 24 k-points): 13 s on 4 vCPUs (AMD EPYC).", "Our DFT code, HSE06 single point with band energies (24 atoms, 24 k-points, bands at 1 k-point): 3.1 min on 16 vCPUs (AMD EPYC).", "Our DFT code, r²SCAN single point with band energies (24 atoms, 75 k-points, bands at 4 k-points): 8 s on 16 vCPUs (AMD EPYC).", "Our DFT code, r²SCAN DFPT Γ-point phonons, permittivity and Born charges with their ground state (24 atoms, 48 k-points, further k-points of its own for the field's response): 1.9 min on 16 vCPUs (AMD EPYC).", "pydefect, finite-size charge corrections, 28 runs: 2 to 5 s each on 4 vCPUs, summing to 69 s.", "Its runs, timed or not, include those on the perfect crystal, and the semilocal search for the defect's structures."]}}